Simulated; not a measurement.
{"formula": "LaUS3", "space_group": "Pnma", "property": "orbital make-up of the electronic states", "method": {"name": "r²SCAN, with Löwdin's projections of the states", "program": "our DFT code", "known_error": "In our tests on 61 crystals, our DFT code and VASP agreed within 0.05 eV on a centre and 1 point on a share nine times in ten, but another choice of orbitals often changes a share by 10 to 60% of itself, and typically moves a centre by 0.1 eV, or by 0.3 for an early metal's d and 0.7 for a metal's p."}, "notes": ["Our DFT code projects the states on free atoms' orbitals, made orthogonal by Löwdin's method, and our own script averages over energy, so counts and shares are approximate.", "A shell's centre is the mean energy of the middle 80% of its filled states, over all its element's atoms, and its marks are the means around their 10% and 90% points. Its count includes its share of the bonds, so a formally empty shell has one too.", "Energies are from the Fermi level, and states are counted down to −12 eV, or −17 for La 5d, U 6d and S 3p. A shell may have gaps between its marks, so its centre is a mean and needn't be a level. Weight in a distant band can pull a mark far out, and the centre too.", "In reality the 5f states of U are much changed by spin–orbit coupling and by correlation, which are left out, so their figures are only a rough guide.", "Densities of states are of both spins, and are converged to about 5%, except beside narrow peaks and in dips. Those at the Fermi level are averaged over about 0.1 eV, so beside a steep edge they take in its tail.", "The rest of the states lies in shells that aren't named, such as most elements' outer s, or in no orbital, as between the atoms. Most metals' empty p shells aren't projected on, so their neighbours' counts and shares take in part of that weight.", "The d shells of La and U are wide enough to take in part of the neighbours' states, so their weight in the filled states and at the Fermi level can be too high.", "The f shell of La is empty in the free atom, so its count is mixed in from other states, and its weight in the filled states and at the Fermi level depends much on the projection.", "The remaining notes are on the crystal's structure and ground state.", "A partly filled 5f shell has several states in r²SCAN, and a calculation can end in one that is up to 0.1 eV per atom above the lowest, with another gap and another ranking of the magnetic orders.", "The ground state's moments on uranium are the spins alone, without the orbital moments that spin–orbit coupling brings. The real moments on uranium, and their order, may be quite different, or they may vanish.", "r²SCAN puts the filled 5f levels of uranium too high and the empty ones too low, which can close a gap.", "r²SCAN can give a metal moments that are too large, or that the real one lacks, and can choose the wrong order."], "caution": "The crystal's structure or ground state is in some doubt; see the notes after the results.", "values": {"filled_shells": {"La 5d": {"electrons_per_atom": 1.8, "centre_eV": null, "lower_mark_eV": null, "upper_mark_eV": -1.9}, "La 4f": {"electrons_per_atom": 0.2, "centre_eV": -3.18, "lower_mark_eV": -4.7, "upper_mark_eV": -0.6}, "U 6d": {"electrons_per_atom": 2.1, "centre_eV": null, "lower_mark_eV": null, "upper_mark_eV": -2.1}, "U 5f": {"electrons_per_atom": 3.1, "centre_eV": -0.81, "lower_mark_eV": -3.2, "upper_mark_eV": -0.4}, "S 3p": {"electrons_per_atom": 4.5, "centre_eV": -3.94, "lower_mark_eV": -5.3, "upper_mark_eV": -2.7}}, "states_at_the_fermi_level_per_eV_per_atom": 0.16, "mean_states_per_eV_per_atom_in_ranges_from_the_fermi_level": {"−1.5 to 0 eV": 0.4, "−0.3 to 0 eV": 0.13, "0 to 0.3 eV": 0.2, "0 to 1.5 eV": 1.01}, "shares_at_the_fermi_level_percent": {"U 5f": 57, "La 5d": 18, "U 6d": 10, "S 3p": 8, "La 4f": 4, "the rest": 3}, "states_at_the_fermi_level_per_eV_per_atom_of_its_element": {"La 5d": 0.14, "La 4f": 0.033, "U 6d": 0.084, "U 5f": 0.45, "S 3p": 0.021}}, "structure": {"cell": {"a": 7.548, "b": 4.07, "c": 15.653}, "sites": [["La", "4c", 0.1303, 0.25, 0.2032], ["U", "4c", 0.2642, 0.25, 0.9581], ["S", "4c", 0.0121, 0.25, 0.3963], ["S", "4c", 0.156, 0.25, 0.783], ["S", "4c", 0.3729, 0.25, 0.5636]], "relaxed_in": "r²SCAN", "starting_structure": "a calculated one from the Alexandria database"}, "ground_state": {"method": "r²SCAN", "program": "our DFT code", "energy_above_hull_meV_per_atom": 0, "magnetic_order": "antiferromagnetic", "kind_of_order_is_decided_in_this_method": false}, "notes_on_the_results": {"notes": ["Part of La 5d lies far down, among the s bands, which pull its lower mark down to −12.3 eV, and can pull its centre too, which comes out at −4.89 eV, so neither is given as a value.", "Part of U 6d lies far down, among the s bands, which pull its lower mark down to −13.5 eV, and can pull its centre too, which comes out at −5.38 eV, so neither is given as a value.", "Within 1.5 eV of the Fermi level the density of states, per eV and atom and averaged over about 0.1 eV, is highest (2.47) at the upper end of that range. Unaveraged, it is under 0.002, as in a gap or a very light band, from about −2.14 to −0.79 eV.", "The remaining notes are on the crystal's structure and ground state.", "The magnetic order is undecided, since the lowest states are too close to rank with confidence.", "The ground state's bands, in r²SCAN, touch or overlap only slightly, and that functional can close a real gap."]}, "run_times": {"this_property": ["Our DFT code, r²SCAN single point with density of states (40 atoms, 81 k-points, 400-point k-mesh for the density of states, spin-polarised): 32 min on 16 vCPUs (Intel Xeon)."]}}